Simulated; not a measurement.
{"formula": "LaFeTeO6", "space_group": "P-31c", "property": "band gap", "method": {"name": "HSE06, without phonons or spin–orbit coupling, but for the values that name the coupling", "program": "dft", "known_error": "In our tests on 44 magnetic insulators of 3d metals, HSE06 missed the measured gap, mostly an edge of absorption, by 0.7 eV on average, and was usually too wide."}, "notes": ["Whether the gap is direct is judged in the zone of the magnetic cell, which is twice as large as the crystal's primitive cell and folds its bands.", "Excitations within a partly filled d shell can absorb light far below this gap.", "That is with the moments along c, and is only an estimate, since a magnet's band edges may be other states in the two methods.", "The remaining notes are on the crystal's structure and ground state.", "r²SCAN+U can choose the wrong magnetic order, or give one to a crystal that really has none."], "values": {"band_gap_eV": 3.78, "gap_type": "indirect", "least_direct_gap_eV": 3.84, "band_gap_with_spin_orbit_eV": 3.78, "sizes_of_the_largest_moments_within_atomic_spheres_μB": {"Fe": 4.06}}, "structure": {"cell": {"a": 5.22, "c": 10.386}, "sites": [["La", "2b", 0, 0, 0], ["Fe", "2c", "1/3", "2/3", 0.25], ["Te", "2d", "2/3", "1/3", 0.25], ["O", "12i", 0.0143, 0.379, 0.6451]], "relaxed_in": "r²SCAN+U (U = 2.5 eV on Fe)", "starting_structure": "a calculated one from the Materials Project"}, "ground_state": {"method": "r²SCAN+U", "program": "dft", "energy_above_hull_meV_per_atom": 0, "band_gap_eV": 2.73, "band_gap_with_spin_orbit_eV": 2.73, "magnetic_order": "antiferromagnetic"}, "notes_on_the_results": {"notes": ["Spin–orbit coupling doesn't change the gap in r²SCAN+U on this structure, and so is taken not to change HSE06's."]}, "run_times": {"this_property": ["HSE06 single point with band energies (36 atoms, 16 k-points, bands at 2 k-points, spin-polarised): 12 min on 16 vCPUs (Intel Xeon)."]}}